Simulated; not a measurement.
{"formula": "CdP4O11", "space_group": "P-1", "property": "orbital make-up of the electronic states", "method": {"name": "r²SCAN, with Löwdin's projections of the states", "program": "our DFT code", "known_error": "In our tests on 61 crystals, our DFT code and VASP agreed within 0.05 eV on a centre and 1 point on a share nine times in ten, but another choice of orbitals often changes a share by 10 to 60% of itself, and typically moves a centre by 0.1 eV, or by 0.3 for an early metal's d and 0.7 for a metal's p."}, "notes": ["Our DFT code projects the states on free atoms' orbitals, made orthogonal by Löwdin's method, and our own script averages over energy, so counts and shares are approximate.", "A shell's centre is the mean energy of the middle 80% of its filled states, over all its element's atoms, and its marks are the means around their 10% and 90% points. Its count includes its share of the bonds, so a formally empty shell has one too.", "In our tests against measurement (in arXiv:1505.05245 and arXiv:2007.11150), r²SCAN put the d states of Zn and Cd 1.6 to 3.2 eV too high.", "Energies are from the valence-band top, and states are counted down to −12 eV, or −17 for Cd 4d. A shell may have gaps between its marks, so its centre is a mean and needn't be a level. Weight in a distant band can pull a mark far out, and the centre too.", "The shares of the highest filled and the lowest empty state are means over any states that are degenerate with them. Those within 0.3 eV can differ, since a flatter band nearby can outweigh that state.", "The remaining notes are on the crystal's structure and ground state.", "The gap in r²SCAN is typically 20 to 30% too narrow, by our tests."], "caution": "Some of these results are doubtful; see the notes after them.", "values": {"filled_shells": {"Cd 4d": {"electrons_per_atom": 10.0, "centre_eV": -5.21, "lower_mark_eV": -6.5, "upper_mark_eV": -2.8}, "P 3p": {"electrons_per_atom": 1.1, "centre_eV": -6.05, "lower_mark_eV": -10.3, "upper_mark_eV": -1.7}, "O 2p": {"electrons_per_atom": 4.9, "centre_eV": -3.2, "lower_mark_eV": -7.7, "upper_mark_eV": -0.8}}, "shares_within_0.3_eV_of_the_valence_band_top_percent": {"O 2p": 88, "Cd 4d": 8, "P 3p": 1, "the rest": 2}, "shares_within_0.3_eV_of_the_conduction_band_bottom_percent": {"O 2p": 7, "P 3p": 1, "the rest": 91}, "shares_of_the_highest_filled_state_percent": {"O 2p": 88, "Cd 4d": 8, "P 3p": 1, "the rest": 2}, "shares_of_the_lowest_empty_state_percent": {"O 2p": 6, "the rest": 93}}, "structure": {"cell": {"a": 9.431, "b": 9.468, "c": 10.926, "alpha": 108.8, "beta": 108.9, "gamma": 90.18}, "sites": [["Cd", "2i", 0.226, 0.2631, 0.4866], ["Cd", "2i", 0.2603, 0.7583, 0.0207], ["P", "2i", 0.085, 0.4373, 0.7466], ["P", "2i", 0.1039, 0.2334, 0.9107], ["P", "2i", 0.1086, 0.9141, 0.7717], ["P", "2i", 0.231, 0.5844, 0.3935], ["P", "2i", 0.2548, 0.9139, 0.5624], ["P", "2i", 0.421, 0.0905, 0.277], ["P", "2i", 0.4278, 0.2434, 0.0793], ["P", "2i", 0.4412, 0.566, 0.2378], ["O", "2i", 0.027, 0.7558, 0.0454], ["O", "2i", 0.0436, 0.1686, 0.2813], ["O", "2i", 0.0741, 0.3255, 0.6123], ["O", "2i", 0.0894, 0.5452, 0.2579], ["O", "2i", 0.0995, 0.0909, 0.7861], ["O", "2i", 0.1432, 0.3644, 0.8667], ["O", "2i", 0.1729, 0.5869, 0.8047], ["O", "2i", 0.1788, 0.8609, 0.6494], ["O", "2i", 0.1846, 0.0249, 0.5032], ["O", "2i", 0.222, 0.5162, 0.4937], ["O", "2i", 0.2238, 0.9156, 0.9017], ["O", "2i", 0.25, 0.2413, 0.0378], ["O", "2i", 0.2591, 0.7625, 0.448], ["O", "2i", 0.3057, 0.9585, 0.2108], ["O", "2i", 0.3211, 0.585, 0.1197], ["O", "2i", 0.3648, 0.5376, 0.3426], ["O", "2i", 0.4, 0.23, 0.3775], ["O", "2i", 0.4221, 0.3252, 0.6834], ["O", "2i", 0.4232, 0.9698, 0.6542], ["O", "2i", 0.4673, 0.132, 0.1601], ["O", "2i", 0.4836, 0.2095, 0.964], ["O", "2i", 0.4944, 0.4009, 0.1916]], "relaxed_in": "r²SCAN", "starting_structure": "a calculated one from the Materials Project"}, "ground_state": {"method": "r²SCAN", "program": "our DFT code", "energy_above_hull_meV_per_atom": 0, "magnetic_order": "none"}, "notes_on_the_results": {"notes": ["What a shell has below the lowest energy that is counted, as in the 2s bands of N, O and F, is left out, so its count can be short. That limit may run through a band here, so the marks and centres of P 3p may depend on it.", "The rest of the states lies in shells that aren't named, such as most elements' outer s, or in no orbital, as between the atoms. At the conduction-band bottom it is so large that the named shells are a poor description. Most metals' empty p shells aren't projected on, so their neighbours' counts and shares take in part of that weight."]}, "run_times": {"this_property": ["Our DFT code, r²SCAN single point with density of states (64 atoms, 3×3×3 k-mesh, 294-point k-mesh for the density of states): 19 min on 16 vCPUs (AMD EPYC)."]}}